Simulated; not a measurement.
{"material": "amorphous Dy₂Zr₂O₇ on monolayer MoS₂", "family": "amorphous insulators on monolayer channels", "design": {"channel": "MoS2", "host": "Zr", "guest": "Dy", "share": 0.5, "nitrogen": 0}, "what": "one periodic stack of amorphous Dy₂Zr₂O₇ and monolayer MoS₂, with two interfaces", "formula": "Dy20Mo12Zr20H8O74S24", "method": "A stack is periodic, with one perfect trigonal prismatic sheet of 12 formula units between the two faces of a film of the insulator. The film was melted and quenched alone by the learned potential PET-MAD, with every mass set to 25 u, and four hydrogens on each face, which extra anions balance (two H₂O in an oxide). Restraints kept it within 21 Å, the anions apart, and each hydrogen on an anion near its face. That potential, with D3's dispersion, laid the sheet on the film and set the stack's height. Then r²SCAN+rVV10 relaxed its atoms for up to about eight steps at Γ, and r²SCAN at one other k-point lined up the sheet and the film's middle by the potentials at their atoms. The insulator's edges are medians over 6 cells of the glass alone, which PET-MAD quenched and r²SCAN relaxed. They are from PBE0 with 1/ε∞ of exact exchange, in one snapshot of PET-MAD's zero-point and 300 K vibrations. The sheet is cut from the 2H crystal, as r²SCAN+rVV10 relaxes that. Its edges are the free sheet's in HSE06, each moved as spin–orbit coupling moves r²SCAN's. The code is our DFT code, but for the crystal, the spin–orbit shifts and the glass's ε∞, which are VASP's.", "check_against_measurements": {"summary": "This method failed its check, against 20 barriers for holes by photoemission on MoS₂ and WS₂ of one or more layers. A change of insulator was 1.31 eV off (root mean square), where 0.5 was allowed and predicting no change gives 1.28. The values were 1.0 eV off, and the worst, one each of TiO₂ and ZnO, 2.5 eV. Three changes of channel on silica were 0.95 eV off, against 0.57. Six conduction edges by internal photoemission were from 0.4 eV too low to 1.4 eV too high. These figures are from before hydrogen was tethered to the anions in the melt. The channel's gap, which the barrier for electrons subtracts, is unchecked, as are the density, the permittivity and the bonds.", "properties": {}}, "known_limit": "Where our DFT code holds a lanthanide's 4f shell in the core, it uses pslibrary's PAW files with an added f projector. That projector was set by agreement with VASP, so a repeat in VASP isn't wholly independent.", "caveats": ["The barriers rest on the dipoles of the film's faces, which the potential and the assumed amount of hydrogen set, and the standard errors leave that out. The potential feels no long-range field, and nothing keeps a film unpolarised. So a stack's barriers are for the film's middle, between faces whose own can differ by 2 eV. An insulator that is grown on a sheet may meet it quite differently, and its screening of the sheet's gap isn't included.", "A stack has a gap if r²SCAN gives it over 0.3 eV at its one k-point. The others are averaged in, and the mean is unsound if they are the majority.", "The learned potential treated Dy as Y. DFT has Dy with its 4f shell in the core, so the edges leave out any 4f levels.", "By our own rule, a cell is partly crystallised if its cations' strongest Bragg peak is over half a perfect crystal's. Glassy ones have 0.15 to 0.4 of it, and some lie between.", "The hybrid's gaps of these glasses can miss those of real films by about 2 eV either way. Silica's is 9.9 eV against a measured 8.9 (Afanas'ev and Stesmans, 2000).", "The quick quench leaves defects in some films, such as molecules of water, or silicon with under four anions."], "against_photoemission": "This very pair wasn't compared. In the check's ZrO₂ on monolayer MoS₂, the barrier for holes is 1.51 eV below one group's measured value. In the check's ZrO₂ on multilayer MoS₂, the barrier for holes is 0.23 eV above one group's measured value. Those two groups' measurements conflict by about 1.7 eV, once the calculated change with thickness is allowed for. This design may miss by another amount.", "this_stack": {"electron_barrier_ev": 2.226, "hole_barrier_ev": 1.462, "r2scan_gap_at_one_k_point_ev": 2.12}, "mean_of_all_stacks": {"electron_barrier_ev": 2.941, "hole_barrier_ev": 0.747, "percent_with_a_gap": 100.0}, "partly_crystallised": false, "strongest_bragg_peak_of_the_cations": 0.324, "closest_pair_across_without_hydrogen": {"atoms": "S–O", "angstrom": 3.17}, "hydrogens_on_no_anion": 0, "oxygens_with_two_or_more_hydrogens": 0, "quench_ps": 14.4, "structure_from_learned_potential": {"lattice_angstrom": [[11.0, 0.0, 0.0], [-5.5, 9.526, 0.0], [0.0, 0.0, 24.881]], "sites_fractional": [["Mo", 0.1703, 0.6803, 0.0548], ["S", 0.8364, 0.3473, 0.9923], ["S", 0.8396, 0.3489, 0.1155], ["Mo", 0.3351, 0.0118, 0.0565], ["S", 0.0043, 0.6814, 0.9925], ["S", 0.0046, 0.6801, 0.1178], ["Mo", 0.1705, 0.1794, 0.0552], ["S", 0.8378, 0.8459, 0.993], ["S", 0.8376, 0.8477, 0.1181], ["Mo", 0.3368, 0.5136, 0.055], ["S", 0.0048, 0.1792, 0.9919], ["S", 0.0052, 0.1833, 0.1161], ["Mo", 0.5036, 0.8471, 0.0556], ["S", 0.1718, 0.5152, 0.9916], ["S", 0.1697, 0.5138, 0.1166], ["Mo", 0.5037, 0.3476, 0.0562], ["S", 0.1704, 0.0122, 0.9934], ["S", 0.169, 0.0134, 0.1187], ["Mo", 0.671, 0.6806, 0.0557], ["S", 0.3376, 0.3462, 0.993], ["S", 0.3359, 0.3472, 0.1181], ["Mo", 0.8375, 0.0135, 0.0549], ["S", 0.5049, 0.6814, 0.9931], ["S", 0.5034, 0.6804, 0.1178], ["Mo", 0.6706, 0.18, 0.0554], ["S", 0.3376, 0.848, 0.9932], ["S", 0.3362, 0.8454, 0.1182], ["Mo", 0.8381, 0.5155, 0.0548], ["S", 0.501, 0.1786, 0.9949], ["S", 0.5042, 0.1805, 0.1184], ["Mo", 0.004, 0.8463, 0.0557], ["S", 0.6697, 0.5138, 0.9932], ["S", 0.6718, 0.5148, 0.118], ["Mo", 0.0054, 0.3481, 0.0535], ["S", 0.6698, 0.0133, 0.9928], ["S", 0.6712, 0.0141, 0.1179], ["Zr", 0.6358, 0.2517, 0.5596], ["O", 0.0539, 0.4292, 0.6007], ["O", 0.1966, 0.9845, 0.2875], ["Dy", 0.8977, 0.1685, 0.6279], ["Dy", 0.3262, 0.2041, 0.3122], ["Zr", 0.2584, 0.9755, 0.7833], ["Dy", 0.4662, 0.9434, 0.4721], ["O", 0.5209, 0.8088, 0.5242], ["Zr", 0.1351, 0.4272, 0.5267], ["Zr", 0.5118, 0.2697, 0.8195], ["O", 0.5239, 0.4563, 0.81], ["Dy", 0.6353, 0.3004, 0.6933], ["O", 0.882, 0.7708, 0.6381], ["O", 0.8315, 0.984, 0.692], ["O", 0.5052, 0.1491, 0.4928], ["O", 0.6486, 0.6589, 0.5635], ["Zr", 0.8867, 0.5533, 0.7984], ["O", 0.4653, 0.6348, 0.3074], ["Zr", 0.8046, 0.283, 0.4219], ["O", 0.2978, 0.8603, 0.7231], ["O", 0.0066, 0.8802, 0.3703], ["O", 0.7984, 0.9498, 0.5827], ["O", 0.3172, 0.1244, 0.8388], ["O", 0.9195, 0.6533, 0.729], ["Dy", 0.9621, 0.5534, 0.6472], ["O", 0.2272, 0.0706, 0.6324], ["O", 0.8139, 0.8532, 0.4863], ["Zr", 0.8243, 0.8654, 0.4034], ["O", 0.1026, 0.9954, 0.7386], ["Zr", 0.2484, 0.1872, 0.5641], ["O", 0.3517, 0.9119, 0.553], ["O", 0.702, 0.7525, 0.7484], ["Zr", 0.4653, 0.2711, 0.4424], ["O", 0.2734, 0.5071, 0.4535], ["O", 0.404, 0.1823, 0.7345], ["O", 0.7652, 0.172, 0.5611], ["Dy", 0.1616, 0.3024, 0.4042], ["O", 0.0944, 0.9534, 0.536], ["O", 0.1264, 0.5995, 0.5086], ["O", 0.6289, 0.2862, 0.8817], ["O", 0.4797, 0.1125, 0.3034], ["O", 0.1584, 0.4661, 0.3516], ["O", 0.426, 0.6984, 0.7652], ["O", 0.4044, 0.8478, 0.3905], ["O", 0.3995, 0.8318, 0.2796], ["Dy", 0.1728, 0.6276, 0.4179], ["Dy", 0.5765, 0.5419, 0.3488], ["Zr", 0.8008, 0.5531, 0.4627], ["O", 0.3279, 0.4956, 0.5576], ["O", 0.9897, 0.3084, 0.4631], ["Zr", 0.545, 0.4814, 0.6111], ["Zr", 0.8932, 0.8433, 0.7107], ["Dy", 0.68, 0.299, 0.3014], ["O", 0.7912, 0.927, 0.3313], ["O", 0.4843, 0.3807, 0.2703], ["O", 0.9172, 0.7635, 0.2573], ["Dy", 0.2491, 0.4773, 0.6494], ["Zr", 0.2716, 0.6127, 0.2927], ["O", 0.7034, 0.0768, 0.4443], ["O", 0.7389, 0.5136, 0.3073], ["Dy", 0.4921, 0.615, 0.484], ["O", 0.7185, 0.4327, 0.6117], ["Dy", 0.9902, 0.9759, 0.2864], ["O", 0.917, 0.6737, 0.5245], ["O", 0.5412, 0.9059, 0.655], ["O", 0.9437, 0.1065, 0.233], ["O", 0.3273, 0.329, 0.6315], ["O", 0.9872, 0.0709, 0.4296], ["O", 0.1656, 0.7821, 0.8133], ["O", 0.1622, 0.482, 0.2391], ["O", 0.7195, 0.3673, 0.7778], ["O", 0.1581, 0.7046, 0.3318], ["O", 0.827, 0.3094, 0.2395], ["Zr", 0.151, 0.7817, 0.5371], ["O", 0.332, 0.0889, 0.3924], ["Dy", 0.972, 0.3116, 0.7473], ["O", 0.3883, 0.3568, 0.3811], ["O", 0.132, 0.5484, 0.7017], ["Dy", 0.8631, 0.0825, 0.5007], ["Zr", 0.2312, 0.6784, 0.7637], ["O", 0.1345, 0.7433, 0.6168], ["Zr", 0.5083, 0.5555, 0.7478], ["Dy", 0.3475, 0.9454, 0.6404], ["O", 0.5852, 0.4844, 0.4613], ["O", 0.582, 0.469, 0.6914], ["Zr", 0.3199, 0.9258, 0.3265], ["Dy", 0.5671, 0.8503, 0.3364], ["O", 0.0761, 0.2453, 0.6861], ["Zr", 0.2407, 0.1981, 0.6982], ["O", 0.8499, 0.6459, 0.8579], ["O", 0.8459, 0.3119, 0.6824], ["O", 0.6397, 0.3121, 0.3951], ["O", 0.2061, 0.8344, 0.4562], ["Dy", 0.0038, 0.3001, 0.2818], ["Zr", 0.5881, 0.8083, 0.5981], ["Dy", 0.9399, 0.6655, 0.3349], ["O", 0.5981, 0.7381, 0.4055], ["O", 0.0368, 0.4964, 0.8], ["O", 0.842, 0.2662, 0.3453], ["Zr", 0.8787, 0.8194, 0.5597], ["O", 0.4918, 0.0427, 0.7977], ["O", 0.3097, 0.4049, 0.7303], ["O", 0.9359, 0.5294, 0.4119], ["O", 0.7651, 0.3734, 0.4943], ["O", 0.1217, 0.1977, 0.3216], ["O", 0.5343, 0.1532, 0.6285], ["O", 0.7828, 0.1156, 0.7806], ["O", 0.0699, 0.2072, 0.5585], ["Dy", 0.6285, 0.9106, 0.7366], ["O", 0.4884, 0.6292, 0.6483], ["Dy", 0.1421, 0.9922, 0.4419], ["O", 0.4707, 0.3197, 0.555], ["O", 0.7877, 0.6616, 0.397], ["O", 0.2648, 0.2104, 0.4779], ["H", 0.519, 0.4359, 0.2382], ["H", 0.8359, 0.3378, 0.2023], ["H", 0.8807, 0.0843, 0.2032], ["H", 0.8369, 0.6909, 0.2389], ["H", 0.7678, 0.6268, 0.8782], ["H", 0.7294, 0.1434, 0.8033], ["H", 0.6042, 0.2547, 0.9182], ["H", 0.5028, 0.018, 0.8339]]}, "structure_after_r2scan": {"lattice_angstrom": [[11.0, 0.0, 0.0], [-5.5, 9.526, 0.0], [0.0, 0.0, 24.881]], "sites_fractional": [["Mo", 0.1435, 0.7514, 0.0608], ["S", 0.8101, 0.4185, 0.9981], ["S", 0.8106, 0.4197, 0.1231], ["Mo", 0.3098, 0.0841, 0.0618], ["S", 0.9771, 0.7523, 0.998], ["S", 0.9772, 0.7513, 0.1237], ["Mo", 0.1441, 0.2514, 0.0616], ["S", 0.8101, 0.918, 0.9985], ["S", 0.8093, 0.9172, 0.1236], ["Mo", 0.3097, 0.5845, 0.0616], ["S", 0.9777, 0.2514, 0.9984], ["S", 0.9777, 0.2531, 0.1234], ["Mo", 0.4765, 0.9179, 0.0616], ["S", 0.1443, 0.5851, 0.998], ["S", 0.1429, 0.5854, 0.1239], ["Mo", 0.4769, 0.4182, 0.0615], ["S", 0.144, 0.0847, 0.9988], ["S", 0.1435, 0.0844, 0.1245], ["Mo", 0.6427, 0.7511, 0.0612], ["S", 0.3103, 0.418, 0.9988], ["S", 0.3107, 0.4182, 0.1245], ["Mo", 0.8104, 0.0852, 0.0612], ["S", 0.476, 0.7514, 0.9987], ["S", 0.4762, 0.751, 0.1245], ["Mo", 0.6435, 0.2513, 0.0613], ["S", 0.3108, 0.9188, 0.9985], ["S", 0.3093, 0.917, 0.1244], ["Mo", 0.8105, 0.5858, 0.0607], ["S", 0.4752, 0.2508, 0.9993], ["S", 0.4772, 0.2513, 0.1244], ["Mo", 0.9771, 0.9181, 0.0613], ["S", 0.6429, 0.5849, 0.9983], ["S", 0.644, 0.5852, 0.1241], ["Mo", 0.9775, 0.4189, 0.0607], ["S", 0.6431, 0.0841, 0.9987], ["S", 0.6436, 0.0848, 0.1242], ["Zr", 0.6433, 0.2311, 0.5575], ["O", 0.0618, 0.4076, 0.599], ["O", 0.2038, 0.9627, 0.2867], ["Dy", 0.9067, 0.149, 0.6255], ["Dy", 0.3358, 0.1828, 0.3113], ["Zr", 0.2654, 0.9528, 0.7805], ["Dy", 0.4745, 0.9214, 0.4702], ["O", 0.5327, 0.7901, 0.5219], ["Zr", 0.1433, 0.407, 0.5248], ["Zr", 0.5154, 0.2463, 0.8179], ["O", 0.5357, 0.4365, 0.8081], ["Dy", 0.6433, 0.2791, 0.691], ["O", 0.8903, 0.7492, 0.6359], ["O", 0.8392, 0.9619, 0.689], ["O", 0.5109, 0.1257, 0.4914], ["O", 0.658, 0.6391, 0.5612], ["Zr", 0.8902, 0.527, 0.7958], ["O", 0.4729, 0.6106, 0.3075], ["Zr", 0.8124, 0.2637, 0.4196], ["O", 0.3048, 0.8362, 0.7208], ["O", 0.0161, 0.8626, 0.3689], ["O", 0.8081, 0.9306, 0.5806], ["O", 0.3176, 0.1061, 0.8338], ["O", 0.9269, 0.6302, 0.7269], ["Dy", 0.9705, 0.531, 0.6453], ["O", 0.238, 0.05, 0.6298], ["O", 0.8267, 0.8356, 0.4846], ["Zr", 0.8343, 0.8482, 0.4019], ["O", 0.1109, 0.973, 0.7356], ["Zr", 0.257, 0.167, 0.5616], ["O", 0.361, 0.8884, 0.5511], ["O", 0.711, 0.7313, 0.7462], ["Zr", 0.4744, 0.2505, 0.4412], ["O", 0.2815, 0.4866, 0.4518], ["O", 0.4132, 0.1595, 0.7314], ["O", 0.7744, 0.1541, 0.5584], ["Dy", 0.1702, 0.2816, 0.4029], ["O", 0.1047, 0.9332, 0.5341], ["O", 0.1323, 0.5775, 0.5064], ["O", 0.6111, 0.2467, 0.8848], ["O", 0.4879, 0.0907, 0.3012], ["O", 0.1651, 0.4443, 0.3496], ["O", 0.4335, 0.6751, 0.7625], ["O", 0.4105, 0.8232, 0.3889], ["O", 0.4089, 0.8096, 0.2782], ["Dy", 0.1814, 0.6068, 0.416], ["Dy", 0.5863, 0.5205, 0.3508], ["Zr", 0.81, 0.5354, 0.4609], ["O", 0.3365, 0.4766, 0.5561], ["O", 0.9966, 0.2883, 0.4611], ["Zr", 0.5546, 0.4619, 0.609], ["Zr", 0.9015, 0.8216, 0.7084], ["Dy", 0.6875, 0.2814, 0.299], ["O", 0.7993, 0.9071, 0.3295], ["O", 0.5007, 0.3565, 0.2705], ["O", 0.9232, 0.7444, 0.2565], ["Dy", 0.2571, 0.4549, 0.6475], ["Zr", 0.2807, 0.5922, 0.2912], ["O", 0.7117, 0.0559, 0.4415], ["O", 0.7497, 0.4976, 0.3055], ["Dy", 0.4992, 0.5936, 0.4827], ["O", 0.7265, 0.4108, 0.61], ["Dy", 0.9989, 0.9577, 0.2855], ["O", 0.9256, 0.6528, 0.5232], ["O", 0.5499, 0.8859, 0.6526], ["O", 0.9549, 0.0902, 0.2313], ["O", 0.3369, 0.3082, 0.6291], ["O", 0.9964, 0.0527, 0.4276], ["O", 0.1779, 0.7622, 0.8122], ["O", 0.1693, 0.4634, 0.237], ["O", 0.7241, 0.3405, 0.7767], ["O", 0.1671, 0.6834, 0.3301], ["O", 0.8374, 0.2916, 0.2372], ["Zr", 0.1595, 0.7601, 0.5352], ["O", 0.3413, 0.0675, 0.3907], ["Dy", 0.9797, 0.2885, 0.7451], ["O", 0.3945, 0.3337, 0.3801], ["O", 0.1382, 0.524, 0.7001], ["Dy", 0.8705, 0.0626, 0.4986], ["Zr", 0.2383, 0.6553, 0.7619], ["O", 0.1439, 0.7216, 0.615], ["Zr", 0.5166, 0.5338, 0.7455], ["Dy", 0.3559, 0.924, 0.6381], ["O", 0.5938, 0.4662, 0.4568], ["O", 0.5909, 0.4477, 0.6894], ["Zr", 0.3294, 0.905, 0.3249], ["Dy", 0.5744, 0.8266, 0.3356], ["O", 0.0856, 0.2254, 0.6835], ["Zr", 0.2499, 0.1764, 0.6956], ["O", 0.8517, 0.6137, 0.8575], ["O", 0.8549, 0.2917, 0.6802], ["O", 0.6459, 0.2915, 0.3916], ["O", 0.2144, 0.8133, 0.4543], ["Dy", 0.0133, 0.2817, 0.281], ["Zr", 0.5981, 0.7885, 0.5961], ["Dy", 0.9511, 0.6489, 0.334], ["O", 0.6077, 0.7174, 0.4049], ["O", 0.0409, 0.4734, 0.7973], ["O", 0.8501, 0.249, 0.343], ["Zr", 0.8893, 0.8004, 0.5578], ["O", 0.4972, 0.0232, 0.7971], ["O", 0.3194, 0.3817, 0.7278], ["O", 0.9439, 0.5096, 0.4102], ["O", 0.7675, 0.3522, 0.4909], ["O", 0.1319, 0.1785, 0.3201], ["O", 0.5422, 0.1322, 0.6261], ["O", 0.7836, 0.0946, 0.7751], ["O", 0.0783, 0.1873, 0.5563], ["Dy", 0.6357, 0.8868, 0.7335], ["O", 0.4978, 0.6085, 0.6467], ["Dy", 0.151, 0.9719, 0.4402], ["O", 0.4804, 0.3022, 0.5518], ["O", 0.7988, 0.6443, 0.3956], ["O", 0.2732, 0.19, 0.4758], ["H", 0.5461, 0.4221, 0.2418], ["H", 0.8558, 0.3376, 0.2029], ["H", 0.8754, 0.0641, 0.2083], ["H", 0.8377, 0.6668, 0.2429], ["H", 0.761, 0.5959, 0.8697], ["H", 0.7267, 0.1219, 0.7961], ["H", 0.6223, 0.2248, 0.9208], ["H", 0.5082, 0.998, 0.8334]]}, "definitions": "The barrier for holes is the channel's valence edge less the insulator's, and that for electrons is the insulator's conduction edge less the channel's. By our own rule, the glass's valence edge passes over one filled level for every 20 anions, which in oxides usually puts it 0.2 to 0.7 eV under the highest, and with nitrogen can put it further. Its conduction edge passes over up to as many empty levels that are spread over fewer than ten atoms.", "run_times": ["r²SCAN and HSE06 on the channel in our DFT code, 2 runs (3 to 12 atoms): 8 to 30 s each on 16 vCPUs (AMD EPYC, Intel Xeon).", "melt, quench and vibrations of the glass with PET-MAD, 6 runs (99 atoms): 1,645 to 2,192 s each on 4 vCPUs (AMD EPYC).", "r²SCAN relaxation of the glass in our DFT code, 6 runs (99 atoms): 100 to 491 s each on 16 vCPUs (AMD EPYC, Intel Xeon).", "levels of the glass in our DFT code, once with HSE06 and twice with dielectric-dependent PBE0, 6 runs (99 atoms): 226 to 477 s each on 16 vCPUs (AMD EPYC, Intel Xeon).", "melt and quench of the film with PET-MAD, 16 runs (122 atoms): 630 to 2,782 s each on 4 vCPUs (AMD EPYC, Intel Xeon).", "relaxation of the sheet on the film with PET-MAD and D3, 16 runs (158 atoms): 476 to 1,164 s each on 4 vCPUs (AMD EPYC).", "r²SCAN+rVV10 relaxation of the stack in our DFT code, 16 runs (158 atoms): 69 to 206 s each on 16 vCPUs (AMD EPYC, Intel Xeon)."]}